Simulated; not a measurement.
{"subject": "Segregation of Cl in place of Mo to the (211) twin boundary of MoSi2 (C11b)", "series": ["Guests in place of Mo at the (211) twin boundary of MoSi2 (C11b), in which the guest changes", "Cl in place of Mo at the grain boundaries of MoSi2 (C11b), in which the boundary changes"], "method": "Plane-wave PAW r²SCAN, at a cutoff of 450 eV, with no spin–orbit coupling, zero-point energy or entropy. The periodic cell has 162 sites and one guest for every 0.85 nm² of the boundary, 8.4 Å from its images. Its size is fixed, and its second boundary, whose atoms are held, is 12.9 Å away. The learned potential PET-MAD proposed forms at the boundary from 29 starts. r²SCAN relaxed 4 of those forms, mostly the likeliest to be lowest. The perfect crystal, in a cell of 81 sites, was searched likewise. Throughout, the perfect crystal included, the guest replaces one Mo atom. It may prefer another sort of site, which isn't compared here. A guest beside a vacancy wasn't tried, and a large one may lie lower there. Relaxations ran to 0.015 eV/Å, looser than the program's default, on 4 k-points with a Gaussian smearing of 0.25 eV. Each energy is a single point on 27 k-points, at a smearing of 0.15 eV, with a search for lower electronic states, extrapolated to no smearing. In those the program solves a few k-points and interpolates to the rest, which isn't its default, and the search's trials take a coarser mesh. The other cells' meshes are about as dense. The other methods are such single points on r²SCAN's lowest structures, scaled to their own volume of MoSi2: PBEsol (390 eV, lengths × 0.9978) and RPBE (390 eV, lengths × 1.0101). Neighbours are an element's atoms up to 1.25 times as far as its nearest. A Bader charge is left out where the program warned that the basins are ill-defined. A segregation energy is a form's energy less that of the guest's lowest form in the perfect crystal, so a negative one means that the boundary binds it. The perfect crystal's lowest form was also relaxed in r²SCAN in a cell of 432 sites. That changes its lowest energy by -0.06 eV in r²SCAN, -0.04 eV in PBEsol and -0.05 eV in RPBE, and the segregation energies count from there. Whether the guest would dissolve or precipitate isn't tested.", "known_errors": "In our tests on 6 cases in conducting compounds, twice the area moved the lowest segregation energy by 0.03 eV on average (3% of the mean size, and at most 0.05 eV), and the change in the work of separation by 0.02 eV on average (2% of the mean size, and at most 0.03 eV). Harder searches on other potentials found a form over 0.05 eV lower, in the bulk or at the boundary, in 1 of 20 random cases, and on the faces in 1 of 20. The wider cells were of NiAl, RuAl and TiN, the searches were in those, ZrN and TaN, and neither had a silicide or an antisite. In MoSi2 and WSi2 a defect's energy can converge slowly with the cell's size. So a weak binding's sign may differ at a lower coverage. ", "lab_check": "Too few measurements could be compared to pass or fail our segregation energies in conducting compounds. Against the only one, a loosely measured free energy in NiAl, r²SCAN bound the guest too strongly, by 438% of the measured size.", "clean_boundary": {"method": "r²SCAN", "crystal": "C11b", "disorientation_deg": 42.11, "energy_J_m2": 1.551, "excess_volume_A": 0.22, "work_of_separation_J_m2": 3.24, "roomiest_hole_radius_A": 2.23, "roomiest_hole_radius_in_the_bulk_A": 1.73, "repeat_in_coincidence_cells": 1, "found_by": "A search of 886 trials on interatomic potentials, ranked by the learned PET-MAD, varied the grains' slide, the boundary's number of atoms and its repeat, at the crystal's composition. r²SCAN relaxed the lowest candidates, and this is the lowest of those that ended soundly, or the simplest that ties with it."}, "doubts": ["Some of these results are doubtful; see the notes after them."], "in_the_perfect_crystal": [{"form": "in place of Mo", "r²SCAN": {"site_without_the_guest": {"neighbours": "10 Si at a mean 2.60 Å and 4 Mo at a mean 3.20 Å", "Voronoi_volume_A3": 13.3}, "guest_off_that_site_A": 0.9, "guest_to_neighbours_A": {"Si": [2.08, 2.46, 2.46, 2.46, 2.46]}, "guest_Voronoi_volume_A3": 14.3, "largest_move_of_the_host_A": 0.36, "guest_Bader_charge_e": -1.06}}], "at_the_boundary": [{"form": "in place of Mo, 1.5 Å from the plane", "such_places_per_nm2": 7.03, "r²SCAN": {"site_without_the_guest": {"neighbours": "9 Si at a mean 2.59 Å and 4 Mo at a mean 3.20 Å", "Voronoi_volume_A3": 14.0}, "guest_off_that_site_A": 1.15, "guest_to_neighbours_A": {"Si": [2.29, 2.52], "Mo": [2.5]}, "guest_Voronoi_volume_A3": 17.6, "largest_move_of_the_host_A": 0.94, "segregation_energy_eV": -2.52}}, {"form": "in place of Mo, 2.7 Å from the plane (the tightest site)", "such_places_per_nm2": 7.03, "r²SCAN": {"site_without_the_guest": {"neighbours": "9 Si at a mean 2.59 Å and 4 Mo at a mean 3.21 Å", "Voronoi_volume_A3": 13.7}, "guest_off_that_site_A": 0.98, "guest_to_neighbours_A": {"Si": [2.07, 2.46, 2.48, 2.51]}, "guest_Voronoi_volume_A3": 15.1, "largest_move_of_the_host_A": 0.43, "guest_Bader_charge_e": -1.01, "segregation_energy_eV": -1.36}}, {"form": "in place of Mo, 0.6 Å from the plane (the roomiest site)", "such_places_per_nm2": 3.51, "r²SCAN": {"site_without_the_guest": {"neighbours": "10 Si at a mean 2.65 Å and 4 Mo at a mean 3.29 Å", "Voronoi_volume_A3": 14.4}, "guest_off_that_site_A": 0.99, "guest_to_neighbours_A": {"Si": [2.25, 2.41, 2.49, 2.56], "Mo": [2.46]}, "guest_Voronoi_volume_A3": 15.2, "largest_move_of_the_host_A": 0.45, "guest_Bader_charge_e": -0.91, "segregation_energy_eV": -1.26}}], "lowest_form": {"segregation_energy_eV": {"r²SCAN": -2.52, "PBEsol": -2.07, "RPBE": -2.23}, "agreement": "The methods agree on the sign. In r²SCAN, PBEsol and RPBE the boundary binds the guest. They span 0.45 eV, or 18% of the largest."}, "cohesion": {"method": "The cell is parted at the weakest cut that was found for the clean boundary (others may be as weak) by 13 Å of vacuum, with a dipole correction, and relaxed. The change in the work of separation is the guest's energy on the faces less that in its lowest form at the boundary (Rice and Wang's measure), so a positive one strengthens it and a negative one embrittles it. This is ideal brittle parting, with no plasticity, and it matters only as far as the guest gathers there. r²SCAN relaxed 4 of the potential's forms on the faces.", "lab_check": "Too few measurements could be compared to pass or fail our changes to cohesion in conducting compounds. r²SCAN had the right sign for 0 of 2 guests that mechanical tests find to strengthen NiAl's boundaries, or for 2 of 2 with the guest left where the cut finds it. No other compound was checked.", "with_the_guest_in_its_lowest_form_on_or_just_under_either_face": {"form": "1.8 Å beyond the outermost plane of a face that ends in Mo and Si, with one Mo site left empty 3.1 Å away", "r²SCAN": {"site_without_the_guest": {"neighbours": "7 Si at a mean 2.55 Å and 2 Mo at a mean 3.15 Å"}, "guest_off_that_site_A": 3.09, "guest_to_neighbours_A": {"Si": [2.07]}, "largest_move_of_the_host_A": 0.25, "guest_Bader_charge_e": -0.79, "change_in_work_function_eV": 0.22, "segregation_energy_eV": -7.36}, "change_in_work_of_separation_eV_per_guest": {"r²SCAN": -4.84, "PBEsol": -4.7, "RPBE": -4.8}, "at_this_coverage": {"r²SCAN": {"J_m2": -0.91, "percent_of_the_clean_work": -28.0}}, "agreement": "The methods agree on the sign. In r²SCAN, PBEsol and RPBE it lowers the work of separation of the boundary. They span 0.14 eV, or 3% of the largest."}, "with_the_guest_left_where_that_cut_finds_it": "the same form"}, "structure": {"about": "The lowest form at the boundary, relaxed in r²SCAN, in Å, from the guest outwards. The boundary is normal to z.", "cell": [[9.307, 3.974, 0.0], [-2.864, 7.948, 0.0], [0.0, 0.0, 25.791]], "atoms": "Cl 0.00 0.00 0.00; Si -0.22 -0.99 -2.05; Mo 1.97 0.51 -1.45; Si 1.22 -0.41 2.17; Si -1.04 -2.66 0.68; Si 1.78 2.32 0.29; Si -0.19 1.65 -2.45; Si 1.97 -2.11 -0.96; Si -1.64 2.21 1.32; Si -3.12 -0.60 -0.56; Si -0.80 -1.73 2.72; Mo -0.83 0.76 3.19; Si -0.89 3.37 -0.51; Si 1.27 2.11 2.67; Mo -2.32 0.25 -2.84; Si -3.04 1.89 -0.89; Mo 1.32 -3.11 1.60; Mo -0.15 -3.46 -1.51; Mo 3.40 0.92 1.55; Si 3.25 -1.59 1.50; Si -2.36 -2.33 -2.35; Si 1.97 3.09 -2.00; Si 4.10 -0.66 -0.52; Mo -3.80 0.96 1.53; Mo 0.54 -0.02 -4.27; Si 2.69 -1.17 -3.35; Si -3.92 -1.54 1.50; Mo -3.21 -3.23 -0.16; Si 4.10 1.92 -1.04; Si -2.98 -0.62 3.51; Si 0.55 -2.62 -3.81; Si 2.68 1.37 -3.80; Mo 1.27 4.70 -0.08; Si -0.84 3.31 3.49; Mo 2.04 0.48 4.45; Si -2.34 2.81 -3.32; Si 2.02 -2.10 4.00; Si -0.83 -4.48 2.18; Mo -0.18 4.20 -2.84; Si -0.11 -0.91 5.00; Si -1.60 -1.42 -4.73; Si 3.22 3.73 1.71; Si -2.99 1.88 4.00; Mo -2.98 -3.23 3.07; Si 0.55 2.56 -4.75; Mo -5.20 0.51 -1.49; Si 4.21 -0.65 3.53; Si -1.60 1.12 -5.20; Mo 4.80 0.23 -2.88; Mo -0.12 -3.48 4.44; Si -0.12 1.64 5.41; Si -2.29 -4.87 -1.91; Si -4.48 -1.16 -3.36; Mo 1.30 4.71 3.10; Si 4.83 -2.33 -2.37; Si -4.49 1.38 -3.76; Si 4.15 1.90 3.95; Mo -1.61 -3.99 -4.27; Si 2.04 3.07 4.93; Si -2.28 -2.33 5.38; Mo -2.27 0.23 5.88; Mo 2.68 3.96 -4.28; Si 1.28 -1.67 -6.17; Si -3.03 -5.81 0.27; Mo 3.41 -0.28 -5.67; Si 1.27 0.87 -6.59; Mo -3.74 -0.27 -5.64; Mo -5.13 0.50 4.44; Si 3.41 -2.85 -5.21; Mo -1.59 3.70 -5.66; Si 2.75 -1.17 6.35; Si -3.75 -2.86 -5.20; Si -2.98 -5.78 2.67; Mo -0.87 -0.54 -7.07; Mo -0.12 4.21 5.86; Mo 0.60 -0.02 7.27; Si -2.27 2.81 6.34; Si -2.27 -4.88 4.95; Si 0.60 -2.61 6.81; Si -0.89 -3.10 -6.58; Si 3.43 2.31 -6.16; Si 5.56 -1.41 -4.74; Si 2.74 1.37 6.80; Si -3.74 2.31 -6.15; Mo 4.89 0.24 5.85; Si 4.89 -2.35 5.37; Si -4.42 -1.16 6.33; Si -0.86 2.04 -7.56; Mo 1.27 3.43 -7.08; Si -1.56 -1.42 7.74; Si 0.59 2.56 7.74; Si -4.43 1.37 6.78; Si -3.01 -1.93 -7.56; Si -1.56 1.12 8.21; Mo -1.56 -3.99 7.26; Si -3.04 0.59 -7.98; Mo 2.74 3.95 7.26; Mo 1.99 -0.80 -8.46; Si 4.15 -1.94 -7.56; Si 3.42 4.85 -6.59; Si 1.97 -3.38 -7.98; Mo -3.02 -4.51 -7.08; Si 4.12 0.59 -7.98; Si -0.12 -2.20 -8.96; Mo 3.45 -0.28 8.66; Si 3.45 -2.86 8.20; Si 2.03 1.77 -8.96; Si -0.14 0.33 -9.40; Si 1.31 -1.67 9.17; Mo -3.71 -0.28 8.66; Si -3.71 -2.86 8.20; Mo -3.03 3.17 -8.46; Mo -1.56 3.69 8.66; Si 5.60 -1.42 7.73; Si 1.30 0.87 9.59; Mo 4.14 3.17 -8.45; Si 3.46 2.30 9.16; Si -0.85 -3.11 9.59; Mo -0.85 -0.54 10.08; Mo -2.28 -1.04 -9.83; Si -3.70 2.30 9.16; Mo -0.13 2.93 -9.83; Si -2.28 -3.64 -9.40; Si -5.13 1.77 -8.96; Si 2.01 4.30 -9.40; Si -2.32 1.54 -10.17; Mo 1.30 3.43 10.08; Si -0.84 2.04 10.56; Si 2.69 -2.43 -10.17; Mo 4.88 -1.04 -9.83; Si -2.99 -1.94 10.56; Si 3.44 4.84 9.58; Si -4.47 -2.43 -10.17; Si -3.03 0.59 10.98; Mo -3.00 -4.52 10.07; Mo 0.65 -1.23 -11.39; Si 0.84 1.26 -11.39; Si 4.17 -1.94 10.56; Mo 2.00 -0.80 11.46; Si 1.99 -3.38 10.98; Si 4.13 0.59 10.98; Si -1.31 -2.71 -11.39; Si 3.05 -0.02 -11.39; Mo 2.80 2.74 -11.39; Si 0.90 -4.00 -11.39; Si -4.11 -0.02 -11.39; Si -0.10 -2.20 11.97; Mo -3.01 3.17 11.46; Si 2.04 1.77 11.97; Si -0.14 0.33 12.41; Mo 4.15 3.17 11.46; Mo -1.50 -5.21 -11.39; Si 2.99 5.24 -11.39; Si -2.32 1.54 -12.62; Mo -2.28 -1.04 12.83; Si -2.28 -3.64 12.41; Si 2.69 -2.43 -12.62; Si -5.12 1.77 11.96; Mo -0.13 2.93 12.83; Si 2.01 4.30 12.41; Si -4.47 -2.43 -12.62; Mo 4.88 -1.04 12.83"}, "notes_on_the_results": {"doubts": ["A form that counts at the boundary moves three or more of the host's atoms by over 0.6 Å in this narrow cell, so its energy may depend on the coverage. "]}, "run_times": ["relaxations with the learned potential PET-MAD, which propose the guest's sites, 3 runs (81 to 162 atoms): 60 to 298 s each on 16 vCPUs (AMD EPYC).", "r²SCAN relaxation, 18 runs (81 to 162 atoms): 65 to 717 s each on 8 vCPUs (AMD EPYC, Intel Xeon).", "r²SCAN single point, with a search for lower electronic states, in the DFT code, 4 runs (81 atoms): 213 to 345 s each on 8 vCPUs (AMD EPYC).", "PBEsol stresses of the perfect crystal, for its lattice, in the DFT code (3 atoms): 20 s on 16 vCPUs (AMD EPYC).", "PBEsol single point, with a search for lower electronic states, in the DFT code, 4 runs (81 atoms): 126 to 183 s each on 8 vCPUs (AMD EPYC).", "RPBE stresses of the perfect crystal, for its lattice, in the DFT code (3 atoms): 19 s on 16 vCPUs (AMD EPYC).", "RPBE single point, with a search for lower electronic states, in the DFT code, 4 runs (81 atoms): 137 to 194 s each on 8 vCPUs (AMD EPYC).", "r²SCAN single point, with a search for lower electronic states, in the DFT code, 6 runs (162 atoms): 27 to 59 s each on one H200.", "PBEsol single point, with a search for lower electronic states, in the DFT code (162 atoms): 279 s on 16 vCPUs (AMD EPYC).", "PBEsol single point, with a search for lower electronic states, in the DFT code, 3 runs (162 atoms): 16 to 30 s each on one H200.", "RPBE single point, with a search for lower electronic states, in the DFT code (162 atoms): 306 s on 16 vCPUs (AMD EPYC).", "RPBE single point, with a search for lower electronic states, in the DFT code, 3 runs (162 atoms): 25 to 27 s each on one H200.", "rev-vdW-DF2 stresses of the perfect crystal, for its lattice, in the DFT code (3 atoms): 36 s on 16 vCPUs (Intel Xeon).", "rev-vdW-DF2 single point, with a search for lower electronic states, in the DFT code, 2 runs (81 atoms): 119 to 146 s each on 8 vCPUs (AMD EPYC).", "r²SCAN relaxation (432 atoms): 18 s on one H100.", "r²SCAN single point, with a search for lower electronic states, in the DFT code, 2 runs (432 atoms): 69 to 89 s each on one H100.", "PBEsol single point, with a search for lower electronic states, in the DFT code, 2 runs (432 atoms): 23 to 34 s each on one H100.", "RPBE single point, with a search for lower electronic states, in the DFT code, 2 runs (432 atoms): 29 to 35 s each on one H100.", "rev-vdW-DF2 single point, with a search for lower electronic states, in the DFT code, 2 runs (432 atoms): 34 to 37 s each on one H100."]}